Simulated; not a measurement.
{"formula": "Mn(N2H4)(SO4)", "space_group": "Pccn", "property": "band gap and magnetic moments under pressure", "method": {"name": "r²SCAN, from cells of slightly less and more volume with the shape and atoms relaxed, at 0 K", "program": "dft", "known_error": "In our tests of r²SCAN on nine mostly stiff crystals without moments, the gap's dE/d ln V was on average 1.0 eV from the measured one and its dE/dP 7 meV per GPa, though a soft crystal's error per GPa can be many times that, and those tests say nothing of a magnet's slopes."}, "notes": ["The remaining notes are on the crystal's structure and ground state.", "r²SCAN can choose the wrong magnetic order, or give one to a crystal that really has none."], "caution": "The crystal's structure or ground state is in some doubt; see the notes after the results.", "values": {"gap_slope_with_pressure_meV_per_GPa": -64.0, "gap_slope_with_log_volume_eV": 2.38, "least_direct_gap_slope_with_log_volume_eV": 2.95, "log_moment_slope_with_log_volume": 0.01, "hydrostatic_bulk_modulus_GPa": 37.1}, "structure": {"cell": {"a": 6.387, "b": 7.873, "c": 9.046}, "sites": [["Mn", "4a", 0, 0, 0], ["N", "8e", 0.2328, 0.6582, 0.0784], ["H", "8e", 0.1062, 0.6394, 0.0118], ["H", "8e", 0.1865, 0.6254, 0.1823], ["S", "4c", 0.25, 0.25, 0.2405], ["O", "8e", 0.0636, 0.2183, 0.1462], ["O", "8e", 0.2127, 0.0984, 0.8334]], "relaxed_in": "r²SCAN", "starting_structure": "a measured one from the Crystallography Open Database"}, "ground_state": {"method": "r²SCAN", "program": "dft", "energy_above_hull_meV_per_atom": 117, "band_gap_eV": 3.28, "magnetic_order": "antiferromagnetic"}, "notes_on_the_results": {"notes": ["With 2% less and more volume (steps of 0.02 in ln V), and the shape and atoms relaxed, in the same magnetic order, the pressure changes by +0.78 and −0.71 GPa, which is a bulk modulus of 37.1 GPa. Each 1% of volume changes a by 0.51%, b by 0.32% and c by 0.17%.", "The r²SCAN gap changes by −49 meV when squeezed and by +46 meV when stretched, so dE/d ln V is 2.38 eV and dE/dP is −64.0 meV per GPa.", "The least direct gap changes by −60 meV when squeezed and by +58 meV when stretched, so its dE/d ln V is 2.95 eV and its dE/dP is −79.3 meV per GPa.", "The integral of the spin density's size, which is 0.41 μB per atom, changes by −0.02% when squeezed and by +0.02% when stretched, so d ln m/d ln V is 0.01.", "The remaining notes are on the crystal's structure and ground state.", "Without a U, the gap in r²SCAN of a compound with moments on an open d shell can be several times too narrow."]}, "run_times": {"this_property": ["r²SCAN relaxation in a fixed cell, 6 runs (48 atoms, 80 k-points, spin-polarised): from 39 s (2 steps) to 2.3 min (7 steps) on 16 vCPUs (AMD EPYC), summing to 8.0 min.", "r²SCAN single point with band energies, 3 runs (48 atoms, 80 k-points, bands at 56 k-points, spin-polarised): 43 to 45 s each on 16 vCPUs (AMD EPYC), summing to 2.2 min.", "Together these used 2.7 vCPU-hours."]}}